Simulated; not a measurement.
{"formula": "AlN", "space_group": "P6_3mc", "property": "shifts of the vibrations at Γ with pressure", "method": {"name": "harmonic modes at Γ, from force constants by perturbation theory in r²SCAN, in cells with 2% less and more volume, with the shape and atoms relaxed", "program": "The DFT code, with our own scripts for the modes and their slopes", "known_error": "In our tests on 14 insulators without moments, half of 62 measured slopes, all under 10 cm⁻¹ per GPa, were met within 0.4, and nine in ten within 1.1."}, "notes": ["A Grüneisen parameter is −d ln ν/d ln V, and a slope is that times the frequency over the bulk modulus, both at zero pressure and 0 K.", "Polar modes are taken at their transverse frequencies.", "In our tests, two codes' Grüneisen parameters differed by up to 0.15 for lines above 170 cm⁻¹, and mostly by up to 0.4 for those from 90 to 150, and none under 90 was compared.", "The remaining notes are on the crystal's structure and ground state.", "The gap in r²SCAN is typically 20 to 30% too narrow, by our tests."], "caution": "The crystal's structure or ground state is in some doubt; see the notes after the results.", "values": {"highest_mode_slope_cm-1_per_GPa": 3.7, "highest_mode_gruneisen_parameter": 1.05, "least_gruneisen_parameter_of_modes_from_50_cm-1": 0.01, "modes": [{"frequency_cm-1": 250, "symmetry": "E2", "allowed_in": "Raman", "gruneisen_parameter": 0.01, "slope_cm-1_per_GPa": 0.0, "kinetic_energy_and_motion": "Al 71%, N 29%"}, {"frequency_cm-1": 559, "symmetry": "B1", "allowed_in": "neither Raman nor infrared", "gruneisen_parameter": 0.97, "slope_cm-1_per_GPa": 2.6, "kinetic_energy_and_motion": "Al 100%"}, {"frequency_cm-1": 621, "symmetry": "A1", "allowed_in": "Raman and infrared", "gruneisen_parameter": 1.37, "slope_cm-1_per_GPa": 4.1, "kinetic_energy_and_motion": "N 66%, Al 34%; stretches Al–N"}, {"frequency_cm-1": 664, "symmetry": "E2", "allowed_in": "Raman", "gruneisen_parameter": 1.64, "slope_cm-1_per_GPa": 5.2, "kinetic_energy_and_motion": "N 71%, Al 29%; stretches Al–N"}, {"frequency_cm-1": 677, "symmetry": "E1", "allowed_in": "Raman and infrared", "gruneisen_parameter": 1.45, "slope_cm-1_per_GPa": 4.7, "kinetic_energy_and_motion": "N 66%, Al 34%; stretches Al–N"}, {"frequency_cm-1": 740, "symmetry": "B1", "allowed_in": "neither Raman nor infrared", "gruneisen_parameter": 1.05, "slope_cm-1_per_GPa": 3.7, "kinetic_energy_and_motion": "N 100%"}], "bulk_modulus_GPa": 210, "percent_change_of_axes_for_1_percent_of_volume": {"a": 0.32, "c": 0.36}}, "measured": ["Measured: bulk modulus 207.9 GPa (wurtzite).", "Measured: bulk modulus 220 GPa (wurtzite).", "Measured: bulk modulus 210 GPa (wurtzite, 300 K, adiabatic, derived from single-crystal stiffnesses)."], "structure": {"cell": {"a": 3.107, "c": 4.978}, "sites": [["Al", "2b", "1/3", "2/3", 0], ["N", "2b", "1/3", "2/3", 0.3816]], "relaxed_in": "r²SCAN", "starting_structure": "a measured one from the Crystallography Open Database"}, "ground_state": {"method": "r²SCAN", "program": "dft", "energy_above_hull_meV_per_atom": 0, "magnetic_order": "none"}, "notes_on_the_results": {"notes": ["This crystal's measured slopes, matched by symmetry and frequency, are from Iakovenko et al. (arXiv:cond-mat/0301045; a straight line up to 20 GPa). A measured slope is often that of a straight line over several GPa, which can differ much from the slope at zero pressure, and from one experiment to another.", "A separate calculation of its harmonic spectrum, by frozen waves, found no imaginary mode at its own wavevectors.", "The remaining notes are on the crystal's structure and ground state.", "Only estimates put some other structures of this formula higher, so one may still be lower. They rest partly on a stored DFT result in the DFT code's r²SCAN, and partly on structures that a learned potential relaxed, and DFT didn't."]}, "run_times": {"this_property": ["r²SCAN relaxation in a fixed cell, 5 runs (4 atoms, 1,152 k-points): from 13 s (1 step) to 24 s (3 steps) on 4 vCPUs (Intel Xeon), summing to 97 s.", "r²SCAN DFPT Γ-point phonons with their ground state, 3 runs (4 atoms, 320 k-points): 19 to 20 s each on 4 vCPUs (Intel Xeon), summing to 59 s.", "Together these used 10 vCPU-minutes."]}}